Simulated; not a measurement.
{"formula": "C6H12Cl4Hg2N4", "space_group": "Fddd", "property": "Bader charges", "method": {"name": "r²SCAN+rVV10, with Bader's analysis of the density", "program": "our DFT code", "known_error": "In our tests on over 100 crystals, our DFT code's and VASP's mean charges of an element differed by 0.01 e in the median, and by about 0.3 e at most, in perchlorates, where our DFT code's match a calculation with all the electrons."}, "notes": ["A Bader charge is not an oxidation state: in a salt it's usually smaller, and in an alloy it also counts how the atoms share the space.", "Our own script averages the atoms' charges, and gives any maximum of the density on a bond between two like atoms of a non-metal or metalloid to those atoms.", "The values leave out spin–orbit coupling.", "The remaining notes are on the crystal's structure and ground state.", "The gap in r²SCAN+rVV10 is typically 20 to 30% too narrow, by our tests."], "values": {"mean_charges_e": {"Hg": 0.9, "C": 0.6, "N": -1.05, "H": 0.07, "Cl": -0.52}, "mean_basin_volumes_Å3": {"Hg": 21.6, "C": 6.8, "N": 10.0, "H": 5.9, "Cl": 29.4}}, "structure": {"origin_choice": 2, "cell": {"a": 7.467, "b": 10.718, "c": 31.183}, "sites": [["Hg", "16g", 0.125, 0.125, 0.2913], ["C", "16e", 0.3972, 0.125, 0.125], ["C", "16f", 0.125, 0.4682, 0.125], ["C", "16g", 0.125, 0.125, 0.5705], ["N", "32h", 0.0098, 0.045, 0.6527], ["H", "32h", 0.0634, 0.3164, 0.3954], ["H", "32h", 0.0408, 0.0661, 0.5502], ["H", "32h", 0.0406, 0.3402, 0.6453], ["Cl", "32h", 0.076, 0.2971, 0.0347]], "relaxed_in": "r²SCAN+rVV10", "starting_structure": "a measured one from the Crystallography Open Database"}, "ground_state": {"method": "r²SCAN+rVV10", "program": "our DFT code", "energy_above_hull_meV_per_atom": 260, "magnetic_order": "none"}, "run_times": {"this_property": ["Our DFT code, r²SCAN+rVV10 single point with Bader charges (56 atoms, 64 k-points): 28 s on 16 vCPUs (AMD EPYC)."]}}